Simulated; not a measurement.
{"formula": "Ba8IrPtAu2", "space_group": "P2/m", "property": "relaxed structure and formation energy", "method": {"name": "r²SCAN", "program": "our DFT code", "known_error": "On alloys and other crystals with few anions or none in our tests, it missed measured formation enthalpies by 0.05 eV per atom and volumes by 1.5% on average. Its competing phases and elements may have used any of our builds. Put on one zero, their energies agreed within 0.13 meV per atom in nine of ten, but about one magnetic run in fifty ended in another state."}, "notes": ["A learned potential took the relaxation's first steps, and DFT finished it. No distortion of lower symmetry was looked for, except any that an order of spins or orbitals brings, so the crystal may be unstable against one.", "The values with spin–orbit coupling rest on a further run, with no atom moved. All the others leave it out. In our tests on six compounds, our DFT code and VASP differed by 0.01 eV per atom on average in the coupling's effect on the formation energy.", "The hull is built from a list of measured and predicted phases of these elements, in the same method. Most of those were relaxed by a learned potential and then loosely by DFT, which in a few left the potential's cell as it was.", "In our tests the cohesive energies of 22 transition metals missed by 0.4 eV per atom on average, and a compound carries its elements' errors in proportion.", "The states at the Fermi level are averaged over about 0.1 eV.", "A label such as Ba1 counts that element's sites, in the structure's order.", "The formation energy is relative to bcc Ba, fcc Ir, fcc Pt and fcc Au.", "Our list of phases has no other structure of this formula, so none was compared."], "structure": {"cell": {"a": 7.589, "b": 9.416, "c": 7.656, "beta": 90.67}, "sites": [["Ba", "2m", 0.2726, 0, 0.2946], ["Ba", "2n", 0.2804, 0.5, 0.3019], ["Ba", "4o", 0.2005, 0.2432, 0.8195], ["Ir", "1a", 0, 0, 0], ["Pt", "1b", 0, 0.5, 0], ["Au", "2l", 0.5, 0.2483, 0.5]], "relaxed_in": "r²SCAN", "before_relaxation": {"source": "a calculated one from the Alexandria database", "space_group": "P2/m", "cell": {"a": 7.57, "b": 9.468, "c": 7.775, "beta": 90.57}, "sites": [["Ba", "2m", 0.2562, 0, 0.3109], ["Ba", "2n", 0.2634, 0.5, 0.3168], ["Ba", "4o", 0.2168, 0.2439, 0.8337], ["Ir", "1a", 0, 0, 0], ["Pt", "1b", 0, 0.5, 0], ["Au", "2l", 0.5, 0.2485, 0.5]]}}, "values": {"formation_energy_eV_per_atom": -0.54, "energy_above_hull_meV_per_atom": 0, "cohesive_energy_eV_per_atom": 3.54, "band_gap_eV": 0.0, "states_at_fermi_level_per_eV_per_atom": 0.46, "unenhanced_sommerfeld_coefficient_mJ_per_K2_per_mol_of_atoms": 1.09, "density_g_per_cm3": 5.71, "volume_Å3_per_atom": 45.59, "magnetic_order": "none", "formation_energy_with_spin_orbit_eV_per_atom": -0.512, "band_gap_with_spin_orbit_eV": 0.0, "states_at_fermi_level_with_spin_orbit_per_eV_per_atom": 0.48, "dimensions_of_bonding": 3, "is_polar": false, "nearest_neighbours_Å": {"Ba–Ir": 3.04, "Ba–Pt": 3.12, "Ba–Au": 3.26}, "neighbours": {"Ba1": "1 Ir at 3.04 Å and 2 Au at 3.29 Å", "Ba2": "1 Pt at 3.12 Å and 2 Au at 3.26 Å", "Ba3": "1 Ir at 3.09 Å, 1 Pt at 3.18 Å and 1 Au at 3.36 Å", "Ir": "6 Ba (2 at 3.04 and 4 at 3.09 Å) [octahedron, angles 84 to 96°]", "Pt": "6 Ba (2 at 3.12 and 4 at 3.18 Å) [octahedron, angles 81 to 99°]", "Au": "6 Ba (2 at 3.26, 2 at 3.29 and 2 at 3.36 Å) [octahedron]"}, "lowest_mixture_of_other_formulas": [{"formula": "BaAu", "space_group": "Pnma", "share_of_atoms": 0.333, "formation_energy_eV_per_atom": -0.789, "structure_is_from": "the Materials Project"}, {"formula": "Ba3Pt", "space_group": "R-3", "share_of_atoms": 0.333, "formation_energy_eV_per_atom": -0.579, "structure_is_from": "our own calculations"}, {"formula": "Ba4Ir", "space_group": "Cmmm", "share_of_atoms": 0.271, "formation_energy_eV_per_atom": -0.211, "structure_is_from": "OQMD"}, {"formula": "Ba8Ir7", "space_group": "P-6m2", "share_of_atoms": 0.062, "formation_energy_eV_per_atom": -0.312, "structure_is_from": "our own calculations"}], "energy_above_that_mixture_meV_per_atom": -7}, "notes_on_the_results": {"notes": ["No lower state came from starting with parallel spins."]}, "run_times": {"relaxation_and_ground_state": ["The learned potential PET-MAD, first guess at the structure, which DFT may not use (12 atoms): 11 s on 4 vCPUs (AMD EPYC).", "Our DFT code, r²SCAN single point, 2 runs (12 atoms): 25 s (72 k-points, light settings) and 35 s (3×3×3 k-mesh, spin-polarised) on 4 vCPUs (AMD EPYC).", "Our DFT code, r²SCAN single point, 2 runs (12 atoms, 72 k-points, spin-polarised, light settings): 12 to 24 s each on 16 vCPUs (AMD EPYC).", "Our DFT code, r²SCAN relaxation, 3 runs (12 atoms): from 17 s (160 k-points, 2 steps) to 35 s (72 k-points, 8 steps) on 16 vCPUs (AMD EPYC), summing to 78 s.", "Our DFT code, r²SCAN single point with band energies (12 atoms, 90 k-points, bands at 138 k-points): 28 s on 16 vCPUs (AMD EPYC).", "Our DFT code, r²SCAN single point with density of states (12 atoms, 32 k-points, 256-point k-mesh for the density of states): 25 s on 16 vCPUs (AMD EPYC).", "Our DFT code, r²SCAN+SOC single point with density of states (12 atoms, 32 k-points, 256-point k-mesh for the density of states): 74 s on 16 vCPUs (AMD EPYC).", "Together these used 69 vCPU-minutes."]}}